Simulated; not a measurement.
{"formula": "NaNO", "space_group": "P2_1/c", "property": "point defect", "of": {"defect": "F on O's site", "site": ["O", "4e", 0.0271, 0.1526, 0.8626]}, "method": {"name": "HSE06 supercell at one k-point, with the atoms held where r²SCAN left them after a search in PBEsol, and corrected for its size", "program": "VASP 6.6.1, with our DFT code for the band gap and the permittivities, and pydefect 0.10.1 for the correction"}, "notes": ["Charges from +1 to −1 were calculated, in a supercell of 96 atoms whose images lie 11.0 Å apart. There, at one mean-value k-point, away from Γ, VASP relaxed eleven defect structures with PBEsol, and then, with r²SCAN, the best at each charge that the defect held. A relaxation stops, often at its first step in the second functional, once it is predicted to gain under 4 meV more in the first or 8 meV in the second, and that gain is counted. One that runs out of steps may have up to 50 meV left. The size correction (after Kumagai and Oba) uses a static permittivity of 5.4 to 9.2 by axis. Of two sites it is on the one that is lowest at a charge of +1, by 0.12 eV in PBEsol. Its other charges were started only there, and on another site its levels may differ.", "Only the nearest neighbours are listed, so longer bonds may be left out.", "The remaining notes are on the crystal's structure and ground state.", "The gap in r²SCAN is typically 20 to 30% too narrow, by our tests."], "caution": "Some of these results are doubtful; see the notes after them.", "values": {"host_band_gap_eV": 4.89, "stable_charges": [1, 0, -1], "transition_levels": [{"charges": "+1/0", "above_valence_band_eV": 1.48, "below_conduction_band_eV": 3.41}, {"charges": "0/-1", "above_valence_band_eV": 2.73, "below_conduction_band_eV": 2.17}]}, "structure": {"cell": {"a": 5.087, "b": 9.138, "c": 6.034, "beta": 98.73}, "sites": [["Na", "4e", 0.1808, 0.0644, 0.2811], ["Na", "4e", 0.2886, 0.7487, 0.9356], ["N", "4e", 0.2837, 0.1715, 0.8435], ["N", "4e", 0.4043, 0.0716, 0.7528], ["O", "4e", 0.0271, 0.1526, 0.8626], ["O", "4e", 0.2704, 0.5495, 0.1783]], "relaxed_in": "r²SCAN", "starting_structure": "a calculated one from the Open Quantum Materials Database"}, "ground_state": {"method": "r²SCAN", "program": "our DFT code", "energy_above_hull_meV_per_atom": 72, "magnetic_order": "none"}, "notes_on_the_results": {"notes": ["VASP then ran HSE06 on three of the defect's structures and on the perfect cell, with the atoms held. Those are the states that were stable in r²SCAN or might become so, and the hybrid hasn't tested any other charge. The valence-band top is the perfect cell's highest level, moved by r²SCAN's step from its k-point to the true top, and the gap of 4.9 eV is HSE06's by our DFT code.", "As the Fermi level rises through the gap, the defect's charge goes from +1 to 0, then −1. (+1/0) lies 1.48 eV above the valence-band top and 3.41 eV below the conduction-band bottom. (0/−1) lies 2.73 eV above the valence-band top and 2.17 eV below the conduction-band bottom.", "Counting from the valence-band top, the study from r²SCAN's energies, in the same gap, has (+1/0) at 1.34 eV; (0/−1) at 2.50 eV.", "At a charge of +1, it has 4 Na at 2.16 to 2.48 Å and 2 N at 2.48 to 2.62 Å, where O had 2 N at 1.34 to 2.25 Å and 3 Na at 2.34 to 2.39 Å, and lies 0.3 Å off the site, and one N atom has moved 1.0 Å away from the defect's site. At a charge of 0, with one unpaired electron and 56% of the atoms' spin on one N, it has 5 Na at 2.13 to 2.40 Å and 1 N at 2.57 Å, where O had 1 N at 1.34 Å and 2 Na at 2.35 to 2.39 Å, and lies 0.4 Å off the site, and one N atom has moved 0.9 Å away from the defect's site. At a charge of −1, it has 5 Na at 2.10 to 2.33 Å and 1 N at 2.54 Å, where O had 1 N at 1.34 Å and 1 Na at 2.35 Å, and lies 0.5 Å off the site, and one N atom has moved 0.8 Å away from the defect's site.", "At a charge of +1, HSE06 leaves a force of 1.6 eV/Å, net of any in the perfect cell, on an atom, so that state might gain up to some tenths of an eV by relaxing.", "HSE06 often makes so wide a gap too narrow, by a few tenths of an eV or, in the widest, by over 2 eV, so levels may lie further from one edge or both than is given, and one just inside the true gap may be missed."], "on_the_method": {"known_error": "Twenty donors' levels were 0.13 eV from measured ones on average, but the eight deeper than 0.1 eV were 0.3 off and the worst 1.2."}}, "run_times": {"this_property": ["Our DFT code, r²SCAN single point (24 atoms, 40 k-points): 12 s on 4 vCPUs (AMD EPYC).", "Our DFT code, HSE06 single point with band energies (24 atoms, 24 k-points, bands at 2 k-points): 62 s on 16 vCPUs (AMD EPYC).", "Our DFT code, r²SCAN single point with band energies (24 atoms, 84 k-points, bands at 4 k-points): 8 s on 16 vCPUs (AMD EPYC).", "Our DFT code, r²SCAN DFPT Γ-point phonons, permittivity and Born charges with their ground state (24 atoms, 40 k-points, further k-points of its own for the field's response): 38 s on 16 vCPUs (AMD EPYC).", "pydefect, finite-size charge corrections, 12 runs: 2 s each on 4 vCPUs (Intel Xeon), summing to 24 s.", "Its runs, timed or not, include those on the perfect crystal, and the semilocal search for the defect's structures."]}}